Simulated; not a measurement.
{"fragment": "CH3CHI", "formula": "C2H4I", "covered_by": "F*, 12 in the cell, or 11.6 a nm²", "face": "Ir(111)", "about": "Part of a network of reactions for the thermal atomic layer deposition of Ir on itself. The slab was cut from the crystal at rev-vdW-DF2's lattice (a = 3.859 Å), and is 11.1 Å thick, with its lowest 67% of atoms held. In rev-vdW-DF2's tests of this slab with Cl, CO and an adatom, a finer k-mesh than the energies' moved an energy of adsorption by up to 0.02 eV (1.0%), a wider cell (where the site was the same) by 0.05 eV (2.3%), and more held layers by 0.06 eV (2.9%), where the percentages are of those energies' mean size.", "method": "Plane-wave PAW DFT in our DFT code. rev-vdW-DF2 made the structures and vibrations, from starts that learned potentials proposed, and r²SCAN+rVV10, optB88-vdW and RPBE are single points on those structures. optB88-vdW is close kin to rev-vdW-DF2, so their agreement shows little. RPBE has no dispersion, so it binds large fragments too weakly, to the slab and to each other. A star marks what is adsorbed. Energies are electronic, with no zero-point energy unless they say so. PET-MAD ran with D3 dispersion. The slab is Ir96, with its lowest 64 atoms held, in a cell of 1.03 nm² by 27.5 Å, with a dipole correction. Its k-mesh is 2×2 shifted for structures and 3×3 shifted for energies, which are extrapolated from a Gaussian smearing of 0.2 eV. Each energy had a search for lower electronic states. rev-vdW-DF2's also tested for a magnet, and the other methods have spin only where it found one. In a bond or a structure the slab's atoms are marked (s) and the layer's (l), and z is from the slab's highest atom under the layer alone. Atoms count as bonded within 1.22 times the sum of their covalent radii plus 0.1 Å, and hollows of different stacking aren't told apart. Wavenumbers are with the slab held still, so by the reduced mass the stretch of a bond to one of its atoms is too low, by up to about half where that atom is much the lighter. The layer is held still too, so the stretch of a heavy atom's bond to one of its light atoms can be several times too low. The layer's copies are spectators, and whatever the equation names is added to them. Every structure has that same count, which stay whole on the slab but are arranged anew, and its energy is taken against the layer alone, as its own search arranged it, which needn't be the lowest way. What is added can squeeze the spectators into the rest of a small cell, which can cost more than on a wide face at this coverage. Only a metal atom that is added, bare or in a complex, may bond to spectators, and not if one of its ligands is their like. Any other bond to one counts as another species, and so as another step. Whether such a layer would form, or last at a process's temperature, isn't tested here.", "the_layer_alone_in_rev-vdW-DF2": {"copies_by_their_bonds": {"F to 1 Ir": 12}}, "known_errors": ["Against 9 binding energies of H, O and small molecules on Ru, Rh and Ir, derived from measurements, the mean absolute error was 0.33 eV (29% of the mean size) in rev-vdW-DF2, 0.49 (43%) in r²SCAN+rVV10, 0.33 (29%) in optB88-vdW and 0.29 (25%) in RPBE. In rev-vdW-DF2, all of them were too strong. RPBE's error is mostly that of NH₃ and two alkanes, which it binds too weakly or not at all. In rev-vdW-DF2, 7 differences between them of over 0.2 eV (0.61 on average) were 25% off, and 100% had the right sign. So rev-vdW-DF2 missed our pass mark (0.2 eV and 25%, with differences under 50% off and 85% right in sign). Trends between faces are barely tested. No measured case had a halogen, a precursor or a large ligand, or was on Mo or a compound.", "That check is of clean faces. Among spectators only two values were checked, water's binding among O on Ru and CO's barrier to burning among O on Rh (with 0.44 of a layer, against the measured 0.5), and the mean absolute error was 0.18 eV (20% of the mean size) in rev-vdW-DF2, 0.33 (37%) in r²SCAN+rVV10, 0.18 (21%) in optB88-vdW and 0.27 (30%) in RPBE. These are too few for a pass.", "A lower arrangement may exist. A fragment that is no step's reactant has seldom had such a start.", "Of 161 random states and tops on covered faces, a search twice as long from another seed found one lower by over 0.1 eV for 29 (18%), by 1.12 eV at most, and only a higher one for 25. It found one for 1 of the 2 that had none.", "In 14 random cases with no spin in the narrower cells, VASP's r²SCAN+rVV10 gave the saddles' heights over their two ends within 0.008 eV of this program's on average (1.0% of their mean size), and 0.04 eV at worst."], "search": "The learned potential PET-MAD relaxed 56 starts, and then 32 changes to the lowest. Some were set aside, as it broke up (7 starts); it bonded to a spectator (4 starts); a spectator rose out of contact with the slab (1 start). Another learned potential relaxed the lowest again. DFT relaxed 5 of the proposed structures.", "reaction": "2 CH4(g) + HI(g) → CH3CHI* + 2.5 H2(g)", "its_energy_eV": {"covered": {"rev-vdW-DF2": -0.8, "r²SCAN+rVV10": -1.06, "optB88-vdW": -0.8, "RPBE": 1.23, "range": "2.29 eV, 235% of their mean size (0.26 eV without RPBE)", "signs": "differ, but only by RPBE's"}}, "in_rev-vdW-DF2": {"bonded": "C to 1 Ir; I to 2 Ir", "bonds_to_the_slab_Å": {"C5–Ir(s)": [2.09], "I7–Ir(s)": [2.66, 2.83]}, "own_bonds_Å": {"C1–H2": 1.09, "C1–H3": 1.1, "C1–H4": 1.15, "C1–C5": 1.51, "C5–H6": 1.1, "C5–I7": 2.21}, "bader_charge_e": 0.65, "bader_charges_e": {"C1": 0.0, "H2": 0.14, "H3": 0.07, "H4": -0.01, "C5": -0.27, "H6": 0.15, "I7": 0.56}, "work_function_eV": {"the_layer_alone": 8.29, "with_it": 6.81}, "wavenumbers_cm-1": "55 103 127 142 172 298 336 453 504 877 922 974 999 1140 1257 1370 1386 2418 2949 2999 3067", "to_the_nearest_spectators_Å": ["H2–F(l) 1.98", "H6–F(l) 2.25", "H4–F(l) 2.43"], "structure_Å": "C1 0.00 0.00 2.65; H2 -0.78 0.70 2.95; H3 0.71 -0.15 3.48; H4 0.68 0.58 1.92; C5 -0.60 -1.28 2.10; H6 -1.49 -1.65 2.62; I7 0.97 -2.82 2.35; Ir(s) -0.88 -1.50 0.04; Ir(s) 1.84 -1.58 -0.04; Ir(s) 0.48 -3.90 -0.03; F(l) -2.43 0.85 1.88; F(l) -3.62 -1.56 1.90; F(l) 3.10 0.74 1.92"}, "notes": ["On the clean face it relaxed to CH3CH* + I*."], "run_times": ["a search for a fragment's layers with the learned potential PET-MAD (118 atoms): 2,085 s on 16 vCPUs (AMD EPYC).", "anneals by molecular dynamics, and relaxations with a learned potential, and not DFT (108 atoms): 127 s on one shared H100.", "relaxations with a learned potential, and not DFT, 2 runs (108 to 115 atoms): 1 s each on one shared H100.", "rev-vdW-DF2 relaxation of a slab in our DFT code, 9 runs (108 to 115 atoms): 71 to 616 s each on 16 vCPUs (AMD EPYC, Intel Xeon).", "rev-vdW-DF2 single point on a slab in our DFT code, with a search for lower electronic states, 4 runs (108 to 115 atoms): 63 to 1,700 s each on 16 vCPUs (AMD EPYC, Intel Xeon).", "a search for a fragment's poses with the learned potential PET-MAD (103 atoms): 550 s on 16 vCPUs (AMD EPYC).", "a search for a fragment's poses among spectators with the learned potential PET-MAD (115 atoms): 362 s on 16 vCPUs (AMD EPYC).", "r²SCAN+rVV10 single point on a slab in our DFT code, with a search for lower electronic states, 2 runs (108 to 115 atoms): 305 to 382 s each on 16 vCPUs (AMD EPYC).", "optB88-vdW single point on a slab in our DFT code, with a search for lower electronic states, 2 runs (108 to 115 atoms): 67 to 261 s each on 16 vCPUs (AMD EPYC, Intel Xeon).", "RPBE single point on a slab in our DFT code, with a search for lower electronic states, 2 runs (108 to 115 atoms): 52 to 269 s each on 16 vCPUs (AMD EPYC, Intel Xeon).", "rev-vdW-DF2 force constants of an adsorbate by finite differences in our DFT code, 2 runs (115 atoms): 520 to 1,135 s each on 16 vCPUs (AMD EPYC, Intel Xeon)."]}